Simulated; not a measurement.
{"formula": "ZnSb2O6", "space_group": "P4_2/mnm", "property": "point defect", "of": {"defect": "Sb on Zn's site"}, "method": {"name": "HSE06 supercell at one k-point, with the atoms held where r²SCAN left them after a search in PBEsol, and corrected for its size", "program": "VASP 6.6.1, with our DFT code for the band gap and the permittivities, and pydefect 0.10.1 for the correction"}, "notes": ["Charges from +3 to +1 were calculated, in a supercell of 90 atoms whose images lie 10.4 Å apart. There, at one mean-value k-point, away from Γ, VASP relaxed ten defect structures with PBEsol, and then, with r²SCAN, the best at each charge that the defect held. A relaxation stops, often at its first step in the second functional, once it is predicted to gain under 4 meV more in the first or 8 meV in the second, and that gain is counted. One that runs out of steps may have up to 50 meV left. The size correction (after Kumagai and Oba) uses a static permittivity of 10.0 to 12.6 by axis.", "VASP then ran HSE06 on three of the defect's structures and on the perfect cell, with the atoms held. Those are the states that were stable in r²SCAN or might become so, and the hybrid hasn't tested any other charge. The valence-band top is the perfect cell's highest level, moved by r²SCAN's step from its k-point to the true top, and the gap of 2.8 eV is HSE06's by our DFT code. These values leave out spin–orbit coupling, which hardly changes the ground state's gap.", "Only the nearest neighbours are listed, so longer bonds may be left out.", "The remaining notes are on the crystal's structure and ground state.", "The gap of an oxide of Zn, Cd, In or tetravalent Sn in r²SCAN is often half the real one."], "caution": "Some of these results are doubtful; see the notes after them.", "values": {"host_band_gap_eV": 2.77, "stable_charges": [3, 2, 1, 0], "further_charges_may_be_stable": true, "transition_levels": [{"charges": "+3/+2", "above_valence_band_eV": null, "below_conduction_band_eV": null}, {"charges": "+2/+1", "above_valence_band_eV": null, "below_conduction_band_eV": null}, {"charges": "+1/0", "above_valence_band_eV": null, "below_conduction_band_eV": null}]}, "structure": {"cell": {"a": 4.682, "c": 9.294}, "sites": [["Zn", "2a", 0, 0, 0], ["Sb", "4e", 0, 0, 0.3322], ["O", "4f", 0.3111, 0.3111, 0], ["O", "8j", 0.3007, 0.3007, 0.3267]], "relaxed_in": "r²SCAN", "starting_structure": "a measured one from the Crystallography Open Database"}, "ground_state": {"method": "r²SCAN", "program": "our DFT code", "energy_above_hull_meV_per_atom": 0, "magnetic_order": "none"}, "notes_on_the_results": {"notes": ["A carrier is widely spread in the hybrid. In so small a cell its exchange with itself and the size correction then make its level too deep, so that isn't settled.", "As the Fermi level rises through the gap, the defect's charge goes from +3 to +2, then +1, then 0. (+3/+2) isn't settled, and came out 2.53 eV above the valence-band top and 0.24 eV below the conduction-band bottom. (+2/+1) isn't settled, and came out 2.67 eV above the valence-band top and 0.09 eV below the conduction-band bottom. (+1/0) is shallow: no supercell had that charge, and a hydrogen-like model with a calculated band mass of 0.25 free-electron masses binds it by roughly 0.025 eV. No negative state was found to be stable in the gap.", "Counting from the valence-band top, the study from r²SCAN's energies, in the same gap, has (+3/+2) not settled; (+2/+1) not settled; (+1/0) not settled. Not all of that study's levels are settled.", "At a charge of +3, it has 6 O at 1.99 Å, where Zn had 6 O at 2.07 Å. At a charge of +2, with one unpaired electron, it has 6 O at 2.01 Å, where Zn had 6 O at 2.07 Å. At a charge of +1, it has 6 O at 2.04 Å, where Zn had 6 O at 2.07 Å.", "At a charge of +2 and +1 a carrier has a wide orbital, which in so small a cell gains up to 0.13 eV too much by exchange with itself, so it may be bound that much less. At a charge of +2 the structure wasn't relaxed in the hybrid, and may spread the electron too far in so polar a crystal, so its level may be deeper.", "No run was made at a charge of 0, so a deeper state there isn't ruled out. No run was made at a negative charge, since the search stops where PBEsol shows no level of the defect's own for more electrons, so such a state isn't ruled out.", "HSE06 often makes so wide a gap too narrow, by a few tenths of an eV or, in the widest, by over 2 eV, so levels may lie further from one edge or both than is given, and one just inside the true gap may be missed."], "on_the_method": {"known_error": "This sort of defect wasn't checked systematically, but donors' levels deeper than 0.1 eV were 0.3 eV from measured ones on average, and anion vacancies' 0.5 eV."}}, "run_times": {"this_property": ["Our DFT code, r²SCAN single point (18 atoms, 75 k-points): 7 s on 4 vCPUs (Intel Xeon 6975P-C).", "Our DFT code, HSE06 single point with band energies (18 atoms, 75 k-points, bands at 2 k-points): 68 s on 16 vCPUs (AMD EPYC).", "Our DFT code, r²SCAN single point with band energies (18 atoms, 108 k-points, bands at 4 k-points): 11 s on 4 vCPUs (Intel Xeon Platinum 8488C).", "Our DFT code, r²SCAN DFPT Γ-point phonons, permittivity and Born charges with their ground state (18 atoms, 64 k-points, further k-points of its own for the field's response): 2.4 min on 4 vCPUs (AMD EPYC).", "pydefect, finite-size charge corrections, 19 runs: 2 to 5 s each on 4 vCPUs, summing to 51 s.", "Its runs, timed or not, include those on the perfect crystal, and the semilocal search for the defect's structures."]}}